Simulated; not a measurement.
{"formula": "Sn3N4", "space_group": "Fd-3m", "property": "relaxed structure and ground state", "method": {"name": "r²SCANh", "program": "dft", "in_general": "The crystal is relaxed with density functional theory in a plane-wave PAW code, using r²SCANh, a hybrid of r²SCAN with a tenth of exact exchange, with spin. DFT starts from a learned potential's guess (PET-MAD or PET-OMat) where that lies near the starting structure, and from the starting structure too where the guess goes far. A few collinear magnetic orders are tried wherever a moment survives, and the relaxation keeps the starting symmetry unless such an order lowers it. All this is at 0 K, for perfectly ordered crystals, without zero-point energy, spin–orbit coupling, a Hubbard U or long-range dispersion forces. Here r²SCAN relaxes each crystal first and searches its magnetic orders. r²SCANh then relaxes it again on a coarser k-mesh, and its energy is corrected to the usual mesh by the change that r²SCAN shows between the two. That leaves an error of about 2 meV per atom in an insulator, and up to 20 in a metal. Where both functionals give a crystal no moments and a gap of over 0.15 eV, and r²SCAN shows that the coarser mesh displaces its structure, that is corrected in the same way."}, "values": {"volume_Å3_per_atom": 13.02, "density_g_per_cm3": 7.51, "formation_energy_eV_per_atom": 0.099, "band_gap_eV": 1.69, "least_direct_gap_eV": 1.69, "magnetic_order": "none"}, "structure": {"origin_choice": 2, "cell": {"a": 9.001}, "sites": [["Sn", "8a", 0.125, 0.125, 0.125], ["Sn", "16d", 0.5, 0.5, 0.5], ["N", "32e", 0.2589, 0.2589, 0.2589]], "relaxed_in": "r²SCANh", "starting_structure": "a calculated one from the Materials Project", "before_relaxation": {"space_group": "Fd-3m", "origin_choice": 2, "cell": {"a": 9.048}, "sites": [["Sn", "8a", 0.125, 0.125, 0.125], ["Sn", "16d", 0.5, 0.5, 0.5], ["N", "32e", 0.259, 0.259, 0.259]]}}, "notes_on_the_results": {"notes": ["Relaxed Sn₃N₄: space group Fd-3m, 14 atoms in the primitive cell, 13.02 Å³ per atom, 7.51 g/cm³", "Neighbours: Sn1 has 4 N at 2.09 Å [SnN₄ tetrahedron]. Sn2 has 6 N at 2.17 Å [SnN₆ octahedron, angles 86 to 94°]. N has 4 Sn (1 at 2.09 and 3 at 2.17 Å). The shortest Sn–Sn distance is 3.18 Å.", "Formation energy: 0.099 eV per atom, from grey Sn (space group Fd-3m) and N₂ molecules.", "Magnetism: no moments.", "r²SCAN had relaxed the crystal to 13.18 Å³ per atom.", "Band gap (r²SCANh): 1.69 eV, direct, at Γ. On this structure r²SCAN's gap is 1.04 eV, and direct."]}, "run_times": {"this_calculation": ["r²SCAN single point, 4 runs (14 atoms): from 3 s (4×4×4 k-mesh) to 9 s (6×6×6 k-mesh) on 4 vCPUs (AMD EPYC), summing to 23 s.", "r²SCAN relaxation (14 atoms, 5×5×5 k-mesh, 2 steps): 5 s on 4 vCPUs (AMD EPYC).", "r²SCANh relaxation (14 atoms, 4×4×4 k-mesh, 5 steps): 29 s on 16 vCPUs (AMD EPYC).", "r²SCAN single point with band energies, 2 runs (14 atoms, 4×4×4 k-mesh): 4 s (bands at 9 k-points) and 5 s (bands at 32 k-points) on 4 vCPUs (AMD EPYC).", "r²SCANh single point with band energies (14 atoms, 5×5×5 k-mesh, bands at 1 k-point): 30 s on 16 vCPUs (Intel Xeon).", "Together these used 18 vCPU-minutes."]}}